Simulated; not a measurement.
{"formula": "Sr2RhAu3Ge4", "space_group": "P-4m2", "property": "orbital make-up of the electronic states", "method": {"name": "r²SCAN, with Löwdin's projections of the states", "program": "our DFT code", "known_error": "In our tests on 61 crystals, our DFT code and VASP agreed within 0.05 eV on a centre and 1 point on a share nine times in ten, but another choice of orbitals often changes a share by 10 to 60% of itself, and typically moves a centre by 0.1 eV, or by 0.3 for an early metal's d and 0.7 for a metal's p."}, "notes": ["Our DFT code projects the states on free atoms' orbitals, made orthogonal by Löwdin's method, and our own script averages over energy, so counts and shares are approximate.", "A shell's centre is the mean energy of the middle 80% of its filled states, over all its element's atoms, and its marks are the means around their 10% and 90% points. Its count includes its share of the bonds, so a formally empty shell has one too.", "Energies are from the Fermi level, and states are counted down to −12 eV, or −17 for Ge 4s and Ge 4p. A shell may have gaps between its marks, so its centre is a mean and needn't be a level. Weight in a distant band can pull a mark far out, and the centre too.", "Densities of states are of both spins, and are converged to about 5%, except beside narrow peaks and in dips. Those at the Fermi level are averaged over about 0.1 eV, so beside a steep edge they take in its tail.", "The rest of the states lies in shells that aren't named, such as most elements' outer s, or in no orbital, as between the atoms. Most metals' empty p shells aren't projected on, so their neighbours' counts and shares take in part of that weight.", "The empty d shell of Sr is projected on for the shares, and not for the counts.", "The d shell of Sr is wide enough to take in part of the neighbours' states, so its weight at the Fermi level can be too high.", "These states are calculated without spin–orbit coupling, which would split Au 5d."], "structure": {"cell": {"a": 4.443, "c": 10.557}, "sites": [["Sr", "2g", 0, 0.5, 0.2482], ["Rh", "1a", 0, 0, 0], ["Au", "1b", 0.5, 0.5, 0], ["Au", "2g", 0, 0.5, 0.6371], ["Ge", "1c", 0.5, 0.5, 0.5], ["Ge", "1d", 0, 0, 0.5], ["Ge", "2g", 0, 0.5, 0.8815]], "relaxed_in": "r²SCAN", "starting_structure": "a calculated one from the Alexandria database"}, "values": {"filled_shells": {"Rh 4d": {"electrons_per_atom": 8.5, "centre_eV": -2.34, "lower_mark_eV": -4.1, "upper_mark_eV": -0.7}, "Au 5d": {"electrons_per_atom": 9.6, "centre_eV": -5.38, "lower_mark_eV": -6.5, "upper_mark_eV": -3.6}, "Ge 4s": {"electrons_per_atom": 1.6, "centre_eV": -8.71, "lower_mark_eV": -10.8, "upper_mark_eV": -2.6}, "Ge 4p": {"electrons_per_atom": 3.1, "centre_eV": -3.37, "lower_mark_eV": -6.6, "upper_mark_eV": -0.6}}, "states_at_the_fermi_level_per_eV_per_atom": 0.46, "mean_states_per_eV_per_atom_in_ranges_from_the_fermi_level": {"−1.5 to 0 eV": 0.48, "−0.3 to 0 eV": 0.49, "0 to 0.3 eV": 0.47, "0 to 1.5 eV": 0.36}, "shares_at_the_fermi_level_percent": {"Ge 4p": 39, "Rh 4d": 21, "Sr 4d": 16, "Au 5d": 8, "Ge 4s": 7, "the rest": 9}, "states_at_the_fermi_level_per_eV_per_atom_of_its_element": {"Sr 4d": 0.37, "Rh 4d": 0.95, "Au 5d": 0.13, "Ge 4s": 0.075, "Ge 4p": 0.45}}, "ground_state": {"method": "r²SCAN", "program": "our DFT code", "energy_above_hull_meV_per_atom": 57, "magnetic_order": "none"}, "notes_on_the_results": {"notes": ["Within 1.5 eV of the Fermi level the density of states, per eV and atom and averaged over about 0.1 eV, is highest (0.57) at −1.20 eV. Within 1.5 eV of the Fermi level it is lowest (0.27) at +1.00 eV."]}, "run_times": {"this_property": ["Our DFT code, r²SCAN single point with density of states, 2 runs (10 atoms, 256 k-points, 1,575-point k-mesh for the density of states): 32 to 38 s each on 16 vCPUs (AMD EPYC).", "Of these, the runs added for the analysis of the shells (methods run: r²SCAN) used 10 vCPU-minutes.", "Of these, the runs added for the analysis of the Fermi level (methods run: r²SCAN) used 8.5 vCPU-minutes.", "A calculation may also rest on runs that weren't added for it."]}}